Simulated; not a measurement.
{"formula": "Ba2WO3F4", "space_group": "Cc", "property": "point defect", "of": {"defect": "F vacancy", "site": ["F", "4a", 0.32, 0.4628, 0.0567]}, "method": {"name": "DD-RSH-CAM supercell at one k-point, with the atoms held where r²SCAN left them after a search in PBEsol, and corrected for its size", "program": "VASP 6.6.1, with our DFT code for the band gap and the permittivities, and pydefect 0.10.1 for the correction", "known_error": "Seven anion vacancies' levels were 0.2 eV from measured ones on average."}, "notes": ["The remaining notes are on the crystal's structure and ground state.", "In a wide-gap oxide of Ti, V, Nb, Ta, Mo or W, the gap in r²SCAN is typically 0 to 15% below the measured edge of absorption, by our tests.", "With spin–orbit coupling a gap in r²SCAN is usually too narrow, so it needn't be nearer the real one than the gap without."], "caution": "Some of these results are doubtful; see the notes after them.", "values": {"host_band_gap_eV": 7.4, "stable_charges": [1, 0], "further_charges_may_be_stable": true, "transition_levels": [{"charges": "+1/0", "above_valence_band_eV": 5.99, "below_conduction_band_eV": 1.42}]}, "structure": {"cell": {"a": 11.481, "b": 9.438, "c": 7.186, "beta": 126.06}, "sites": [["Ba", "4a", 0, 0.1181, 0], ["Ba", "4a", 0.2076, 0.3246, 0.6716], ["W", "4a", 0.3827, 0.031, 0.5483], ["O", "4a", 0.0583, 0.4077, 0.1783], ["O", "4a", 0.2833, 0.1835, 0.3929], ["O", "4a", 0.3674, 0.0607, 0.7919], ["F", "4a", 0.0022, 0.1507, 0.3785], ["F", "4a", 0.1886, 0.0834, 0.893], ["F", "4a", 0.32, 0.4628, 0.0567], ["F", "4a", 0.4619, 0.1664, 0.1905]], "relaxed_in": "r²SCAN", "starting_structure": "a calculated one from the Materials Project"}, "ground_state": {"method": "r²SCAN", "program": "our DFT code", "energy_above_hull_meV_per_atom": 0, "magnetic_order": "none"}, "notes_on_the_results": {"notes": ["Charges from +1 to −1 were calculated, in a supercell of 80 atoms whose images lie 11.5 Å apart. There, at one mean-value k-point, away from Γ, VASP relaxed seven defect structures with PBEsol, and then, with r²SCAN, the best at each charge that the defect held. A relaxation stops, often at its first step in the second functional, once it is predicted to gain under 4 meV more in the first or 8 meV in the second, and that gain is counted. One that runs out of steps may have up to 50 meV left. The size correction (after Kumagai and Oba) uses a static permittivity of 10.4 to 19.5 by axis. Of three sites it is on the one that is lowest at a charge of +1, by 0.53 and 0.70 eV in PBEsol. Its other charges were started only there, and on another site its levels may differ. Of the four sites that F has, only three were calculated.", "VASP then ran DD-RSH-CAM on two of the defect's structures and on the perfect cell, with the atoms held. Those are the states that were stable in r²SCAN or might become so, and the hybrid hasn't tested any other charge. The valence-band top is the perfect cell's highest level, moved by r²SCAN's step from its k-point to the true top, and the gap of 7.4 eV is DD-RSH-CAM's by our DFT code. These values leave out spin–orbit coupling, which narrows the ground state's gap by 0.11 eV. DD-RSH-CAM's share of exact exchange falls from 100% at short range to 33% at long range, which is the inverse of the crystal's electronic permittivity, and is half way between at 0.3 Å. Where a band edge is made of d levels whose shell isn't full, DD-RSH-CAM's gap can be far too wide: by 1 to 3 eV in the monoxides from MnO to NiO (Liu et al., 2020, J. Phys.: Condens. Matter 32, 015502). In our tests it is 0.7 eV too wide in TiO₂, whose shell is empty, and in LiCoO₂, whose cobalt has no moment, it is 6.5 eV where HSE06 gives 4.2.", "As the Fermi level rises through the gap, the defect's charge goes from +1 to 0. (+1/0) lies 5.99 eV above the valence-band top and 1.42 eV below the conduction-band bottom. No negative state was found to be stable in the gap (but no starting structure put a second electron into the first one's distortion).", "Counting from the valence-band top, the study from r²SCAN's energies, in HSE06's gap of 5.3 eV, has (+1/0) at 4.23 eV. That puts (+1/0) 1.06 eV below HSE06's conduction-band bottom. That study's energy at a charge of 0 isn't plain r²SCAN's, whose self-interaction tends to spread a carrier. The trapped electron's energy is taken from its orbital, as calculated in the same structure without that carrier.", "At a charge of +1, one F atom nearby moves 1.7 Å, to lie between two empty sites, and then has 3 Ba at 2.59 Å, 1 F at 3.10 Å and 1 O at 3.11 Å. At a charge of 0, with one unpaired electron and 77% of the atoms' spin on one W, one F atom nearby moves 2.0 Å, into the empty site (so that the vacancy is then on that atom's site), and then has 4 Ba at 2.62 to 3.18 Å, 2 O at 3.10 to 3.17 Å and 1 F at 3.16 Å.", "At a charge of 0, DD-RSH-CAM leaves a force of 0.9 eV/Å, net of any in the perfect cell, on an atom, so that state might gain up to some tenths of an eV by relaxing. With self-interaction taken out, the study in r²SCAN traps an electron 1.06 eV from the conduction-band bottom, at a charge of 0. Methods can differ by half an eV or more on such a carrier, even on one structure.", "At a charge of 0 the vacancy has moved from the site that is named to a neighbouring one, which may be of another kind. Only the nearest neighbours are listed, so longer bonds may be left out.", "The study in r²SCAN has these doubts, which the hybrid hasn't tested. With the Fermi level at the valence-band top, O on F's site and a distant vacancy of O together cost 1.9 eV less, so there this vacancy may turn into such a pair."]}, "run_times": {"this_property": ["Our DFT code, r²SCAN DFPT permittivity and Born charges with their ground state (20 atoms, 32 k-points, further k-points of its own for the field's response): 19 s on 16 vCPUs (AMD EPYC).", "Our DFT code, RPA@r²SCAN dielectric matrix at one q-point with its ground state (20 atoms, 2 k-points, 1,313 empty bands, 150 eV screening cutoff): 19 s on 16 vCPUs (AMD EPYC).", "Our DFT code, DD-RSH-CAM single point (20 atoms, 18 k-points): 35 s on 16 vCPUs (Intel Xeon 6975P-C).", "Our DFT code, DD-RSH-CAM's screened stand-in single point with band energies (20 atoms, 18 k-points, bands at 2 k-points): 3.1 min on 16 vCPUs (Intel Xeon).", "Our DFT code, r²SCAN single point (20 atoms, 32 k-points): 19 s on 4 vCPUs (Intel Xeon).", "Our DFT code, HSE06 single point with band energies (20 atoms, 18 k-points, bands at 2 k-points): 53 s on 16 vCPUs (AMD EPYC).", "Our DFT code, r²SCAN single point with band energies (20 atoms, 60 k-points, bands at 4 k-points): 28 s on 4 vCPUs (Intel Xeon).", "Our DFT code, r²SCAN DFPT Γ-point phonons, permittivity and Born charges with their ground state (20 atoms, 32 k-points, further k-points of its own for the field's response): 57 s on 16 vCPUs (AMD EPYC).", "pydefect, finite-size charge corrections, 14 runs: 2 to 5 s each on 4 vCPUs, summing to 43 s.", "Its runs, timed or not, include those on the perfect crystal, and the semilocal search for the defect's structures."]}}